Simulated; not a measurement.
{"formula": "Mg2PdGa3", "space_group": "P6_3/mmc", "property": "optical response and colour of a metal", "method": {"name": "r²SCAN", "program": "dft", "known_error": "In our tests on 21 metals, its reflectance near 633 nm missed the measured one by 4 percentage points in the median, but by 19 to 28 in copper, TiN and AuAl₂, and in an earlier test by 38 in VN."}, "notes": ["The spectrum is that of independent particles, without local fields or spin–orbit coupling. The free electrons' damping isn't calculated, but taken as 0.1 eV. The transitions between bands are smeared by 0.1 eV, and their lifetimes, which would smooth peaks and dips, are left out.", "A reflectance is a flat surface's at normal incidence, and the colour is that of its mirror reflection in daylight. They and ε are means over polarisations. The film is free-standing and has that mean ε, and the sunlight is AM1.5G. The sphere is far smaller than the wavelength, and a value for a range is a mean over photon energy.", "The lowest plasmon is taken as the first energy at which ε₁ rises through zero with an ε₂ under 2, or under 5 if that zero is sharp. The strongest peak of energy loss can lie far higher. Over 8 eV ε₁ often grazes zero, so the plasmon can be many eV wide, and another zero could have counted. Its energy hasn't been tested against measurement."], "structure": {"cell": {"a": 5.233, "c": 8.495}, "sites": [["Mg", "4f", "1/3", "2/3", 0.0596], ["Pd", "2a", 0, 0, 0], ["Ga", "6h", 0.8307, 0.6614, 0.25]], "relaxed_in": "r²SCAN", "starting_structure": "a calculated one from the Alexandria database"}, "values": {"unscreened_plasma_energy_of_free_electrons_eV": 5.52, "least_unscreened_plasma_energy_over_polarisations_eV": 5.44, "polarisation_of_plasmon_and_onset": "none, as they are those of the mean ε", "lowest_plasmon_eV": 14.74, "interband_onset_eV": null, "reflectance_percent": {"450 nm": 68, "550 nm": 70, "633 nm": 72, "650 nm": 72}, "permittivity_at_633_nm": {"ε1": -18, "ε2": 31}, "interband_ε2": {"0.5 eV": 56, "0.75 eV": 38, "1 eV": 51, "1.25 eV": 58, "1.5 eV": 44, "2 eV": 29, "3 eV": 13, "5 eV": 6.2}, "plasmonic_quality_−ε1/ε2_at_633_nm": 0.58, "colour_CIELAB": {"L*": 87, "a*": 0, "b*": 1, "C*": 1}, "sunlight_absorbed_by_an_opaque_piece_percent": 30, "daylight_through_a_10_nm_film_percent": 14, "width_of_hyperbolic_range_eV": 0.0, "absorption_of_a_small_sphere_in_water_um2_per_um3": {"400 to 700 nm": 11, "700 to 1350 nm": 3.0}, "mean_interband_ε2_from_800_to_2500_nm": 49}, "ground_state": {"method": "r²SCAN", "program": "dft", "energy_above_hull_meV_per_atom": 0, "magnetic_order": "none"}, "notes_on_the_results": {"notes": ["The free electrons' plasma energy is 5.52 eV (5.6 across c and 5.4 along c). The mean ε₁ first rises through zero at 0.85 eV, but with an ε₂ of 50 that is too damped to count as a plasmon. The lowest zero that is sharp, or has little loss, is the plasmon at 14.74 eV.", "Up to 8 eV, the mean ε₂ of the transitions between bands has a local peak of 60 at 1.2 eV. It is already over 1 at 0.3 eV, the lowest energy that is looked at, so no onset is given. A clear window, in which it stays under 1 just above the plasmon, is looked for only where the plasmon lies under 5 eV.", "At 633 nm, depending on the polarisation, it reflects 74% across c and 67% along c, a contrast of 8 points by the unrounded values.", "The absorption of a small sphere of it in water has no strong, clear peak between 0.5 and 5 eV, but rises to 82 μm² per μm³ by 5 eV. The sphere's plasmon needs ε₁ near −3.5 and a small ε₂.", "From 0.79 eV to 1.17 eV, ε₁ is negative for one polarisation and positive for another, and that is the widest of several such stretches. But to count as hyperbolic it has to be larger in size than ε₂ in both, and no such range is 0.05 eV wide. Within that stretch it comes nearest at 0.93 eV, where ε is 9.2 + 62i across c and −9.8 + 35i along c."]}, "run_times": {"this_property": ["r²SCAN single point with independent-particle optics (12 atoms, 405 k-points, 149 bands, k·p interpolation between the k-points): 1.8 min on 4 vCPUs (AMD EPYC)."]}}